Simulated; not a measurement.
{"fragment": "SiH4", "formula": "SiH4", "covered_by": "hfac*, 2 in the cell, or 1.3 a nm²", "abbreviations": {"hfac": "hexafluoroacetylacetonate, C5HO2F6"}, "face": "Rh(111)", "about": "Part of a network of reactions for the thermal atomic layer deposition of Rh on itself. The slab was cut from the crystal at rev-vdW-DF2's lattice (a = 3.811 Å), and is 6.6 Å thick, with its lowest 50% of atoms held. In rev-vdW-DF2's tests of this slab with Cl, CO and an adatom, a finer k-mesh than the energies' moved an energy of adsorption by up to 0.01 eV (0.6%), a wider cell (where the site was the same) by 0.04 eV (2.1%), and more held layers by 0.06 eV (3.0%), where the percentages are of those energies' mean size. The clean slab has no moment in rev-vdW-DF2, but r²SCAN+rVV10 has a magnetic state that is 3 meV an atom lower, which isn't used.", "method": "Plane-wave PAW DFT in our DFT code. rev-vdW-DF2 made the structures and vibrations, from starts that learned potentials proposed, and r²SCAN+rVV10, optB88-vdW and RPBE are single points on those structures. optB88-vdW is close kin to rev-vdW-DF2, so their agreement shows little. RPBE has no dispersion, so it binds large fragments too weakly, to the slab and to each other. A star marks what is adsorbed. Energies are electronic, with no zero-point energy unless they say so. PET-MAD ran with D3 dispersion. The slab is Rh100, with its lowest 50 atoms held, in a cell of 1.57 nm² by 27.5 Å, with a dipole correction. Its k-mesh is 2×2 shifted for structures and 3×3 for energies, which are extrapolated from a Gaussian smearing of 0.2 eV. Each energy had a search for lower electronic states. rev-vdW-DF2's also tested for a magnet, and the other methods have spin only where it found one. In a bond or a structure the slab's atoms are marked (s) and the layer's (l), and z is from the slab's highest atom under the layer alone. Atoms count as bonded within 1.22 times the sum of their covalent radii plus 0.1 Å, and hollows of different stacking aren't told apart. Wavenumbers are with the slab held still, so by the reduced mass the stretch of a bond to one of its atoms is too low, by up to about half where that atom is much the lighter. The layer is held still too, so the stretch of a heavy atom's bond to one of its light atoms can be several times too low. The layer's copies are spectators, and whatever the equation names is added to them. Every structure has that same count, which stay whole on the slab but are arranged anew, and its energy is taken against the layer alone, as its own search arranged it, which needn't be the lowest way. What is added can squeeze the spectators into the rest of a small cell, which can cost more than on a wide face at this coverage. Only a metal atom that is added, bare or in a complex, may bond to spectators, and not if one of its ligands is their like. Any other bond to one counts as another species, and so as another step. Whether such a layer would form, or last at a process's temperature, isn't tested here.", "the_layer_alone_in_rev-vdW-DF2": {"copies_by_their_bonds": {"C to 1 Rh (×3); O to 1 Rh; O to 2 Rh": 2}}, "known_errors": ["Against 9 binding energies of H, O and small molecules on Ru, Rh and Ir, derived from measurements, the mean absolute error was 0.33 eV (29% of the mean size) in rev-vdW-DF2, 0.49 (43%) in r²SCAN+rVV10, 0.33 (29%) in optB88-vdW and 0.29 (25%) in RPBE. In rev-vdW-DF2, all of them were too strong. RPBE's error is mostly that of NH₃ and two alkanes, which it binds too weakly or not at all. In rev-vdW-DF2, 7 differences between them of over 0.2 eV (0.61 on average) were 25% off, and 100% had the right sign. So rev-vdW-DF2 missed our pass mark (0.2 eV and 25%, with differences under 50% off and 85% right in sign). Trends between faces are barely tested. No measured case had a halogen, a precursor or a large ligand, or was on Mo or a compound.", "That check is of clean faces. Among spectators only two values were checked, water's binding among O on Ru and CO's barrier to burning among O on Rh (with 0.44 of a layer, against the measured 0.5), and the mean absolute error was 0.18 eV (20% of the mean size) in rev-vdW-DF2, 0.33 (37%) in r²SCAN+rVV10, 0.18 (21%) in optB88-vdW and 0.27 (30%) in RPBE. These are too few for a pass.", "A lower arrangement may exist. A fragment that is no step's reactant has seldom had such a start.", "Of 161 random states and tops on covered faces, a search twice as long from another seed found one lower by over 0.1 eV for 29 (18%), by 1.12 eV at most, and only a higher one for 25. It found one for 1 of the 2 that had none.", "In 14 random cases with no spin in the narrower cells, VASP's r²SCAN+rVV10 gave the saddles' heights over their two ends within 0.008 eV of this program's on average (1.0% of their mean size), and 0.04 eV at worst."], "search": "The learned potential PET-MAD relaxed 56 starts, and then 32 changes to the lowest. The starts brought the free molecule down onto the layer or into a hole in it, so a lower form may lie behind a barrier. Some were set aside, as it broke up (42 starts). Another learned potential relaxed the lowest again. DFT relaxed 4 of the proposed structures.", "reaction": "SiH4(g) → SiH4*", "its_energy_eV": {"covered": {"rev-vdW-DF2": -0.15, "r²SCAN+rVV10": -0.17, "optB88-vdW": -0.22, "RPBE": 0.08, "range": "0.30 eV, 194% of their mean size (0.07 eV without RPBE)", "signs": "differ, but only by RPBE's"}}, "in_rev-vdW-DF2": {"bonded": "it lies clear of the slab", "bonds_to_the_slab_Å": "none, and the nearest contact is 5.12 Å", "own_bonds_Å": {"Si1–H2": 1.49, "Si1–H3": 1.49, "Si1–H4": 1.49, "Si1–H5": 1.49}, "bader_charge_e": 0.03, "bader_charges_e": {"Si1": 2.63, "H2": -0.65, "H3": -0.66, "H4": -0.65, "H5": -0.65}, "work_function_eV": {"the_layer_alone": 5.93, "with_it": 5.92}, "wavenumbers_cm-1": "34 41 58 94 106 143 884 891 892 949 951 2176 2184 2186 2190", "to_the_nearest_spectators_Å": ["Si1–F(l) 3.33", "Si1–F(l) 3.86"], "structure_Å": "Si1 0.00 0.00 6.07; H2 -0.77 1.27 6.21; H3 -0.24 -0.87 7.25; H4 1.45 0.31 5.96; H5 -0.45 -0.71 4.84; F(l) 0.53 1.39 3.09; F(l) 2.87 -1.55 4.02"}, "notes": ["On the clean face it relaxed to SiH* + 3 H*.", "Some of the clean face's values are from a cell of another width."], "doubts": ["Some of these results are doubtful; see the notes after them."], "notes_on_the_results": {"doubts": ["In rev-vdW-DF2 3 of 4 starts of SiH4* didn't stay as they were. The lowest of those became SiH* + 3 H*, 2.94 eV below the given state, which may be short-lived.", "On PET-MAD 42 of 56 starts of SiH4* broke up, so it may split where it reaches the slab, as most of those starts put it in a ready hole in the layer. Its state is only the lowest that stayed whole."]}, "run_times": ["a search for a fragment's layers with the learned potential PET-MAD (184 atoms): 4,902 s on 16 vCPUs (AMD EPYC).", "anneals by molecular dynamics, and relaxations with a learned potential, and not DFT (128 atoms): 99 s on one shared H100.", "relaxations with a learned potential, and not DFT, 2 runs (128 to 133 atoms): 2 s each on one shared H100.", "rev-vdW-DF2 relaxation of a slab in our DFT code, 8 runs (128 to 133 atoms): 282 to 2,140 s each on 16 vCPUs (AMD EPYC, Intel Xeon).", "rev-vdW-DF2 single point on a slab in our DFT code, with a search for lower electronic states, 2 runs (128 atoms): 351 to 1,895 s each on 16 vCPUs (AMD EPYC, Intel Xeon).", "a search for a fragment's poses with the learned potential PET-MAD (105 atoms): 216 s on 16 vCPUs (AMD EPYC).", "a search for a fragment's poses among spectators with the learned potential PET-MAD (133 atoms): 669 s on 16 vCPUs (AMD EPYC).", "r²SCAN+rVV10 single point on a slab in our DFT code, with a search for lower electronic states, 2 runs (128 to 133 atoms): 606 to 790 s each on 16 vCPUs (AMD EPYC, Intel Xeon).", "optB88-vdW single point on a slab in our DFT code, with a search for lower electronic states, 2 runs (128 to 133 atoms): 147 to 187 s each on 16 vCPUs (AMD EPYC).", "RPBE single point on a slab in our DFT code, with a search for lower electronic states, 2 runs (128 to 133 atoms): 110 to 195 s each on 16 vCPUs (AMD EPYC).", "a run of our DFT code that needed more memory (133 atoms): 663 s on 16 vCPUs (Intel Xeon).", "rev-vdW-DF2 single point on a slab in our DFT code, with a search for lower electronic states (133 atoms): 479 s on 32 vCPUs (AMD EPYC).", "rev-vdW-DF2 force constants of an adsorbate by finite differences in our DFT code (133 atoms): 1,539 s on 16 vCPUs (Intel Xeon)."]}